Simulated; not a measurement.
{"series": "The resistivity of Ge in place of an atom in conductors for wiring", "what_changes": "the conductor, and the site in a compound", "about": "These values are gathered from the members' own records, and the series may have further members that aren't given here. A pair of members is compared in the methods that have both. The methods disagree on it if two put it in opposite orders, each by more than any stated margin, and it's otherwise too close to tell if one is within that margin. Signs are counted likewise. A percentage is null where the mean size is within the margin. Agreement between methods doesn't show that they're right.", "quantities": [{"quantity": "the added resistivity in the dilute limit, in µΩ·cm per at.%, as a mean over directions", "methods_and_checks": ["The cold residual resistivity of a lone relaxed defect, by plane-wave PAW DFT, with no spin–orbit coupling. This method passed its lab check on elemental metals. The main method differed from the measured residual resistivities of 67 solutes and vacancies, in 12 elemental metals, by 30% on average, where our limit for passing is 35%. The 6 vacancies were off by a factor of 1.6 on average (5 too high), and the 12 solutes in cobalt by a factor of 1.6 on average (11 too low). The worst was a magnetic solute, too low by a factor of 4.9 in r²SCAN, but within a quarter in three other functionals. The main method differed from 6 less certain values, among them Ru's only two, by a factor of 2.3 on average. We found no measurement for Rh, Ir or a compound."], "members": [{"member": "Cu: Ge on the Cu site", "r²SCAN": 3.29, "PBEsol": 3.13, "RPBE": 3.42, "LAK": 3.66}, {"member": "Al3Sc: Ge on the Al site", "r²SCAN": 1.5, "PBEsol": 1.53, "RPBE": 1.84, "LAK": 1.45}, {"member": "Al3Sc: Ge on the Sc site", "note": "In r²SCAN it lies 0.4 eV above two separate defects, Ge on the Al site and Al on the Sc site, so it's probably only metastable against parting into those.", "r²SCAN": 12.1, "PBEsol": 11.8, "RPBE": 11.6, "LAK": 11.9}, {"member": "CoSi2: Ge on the Co site", "r²SCAN": 5.8, "PBEsol": 5.76, "RPBE": 5.91, "LAK": 5.95}, {"member": "CoSi2: Ge on the Si site", "r²SCAN": 0.161, "PBEsol": 0.158, "RPBE": 0.165, "LAK": 0.155}, {"member": "CuAl2: Ge on the Al site", "r²SCAN": 1.96, "PBEsol": 1.67, "RPBE": 1.56, "LAK": 1.9}, {"member": "CuAl2: Ge on the Cu site", "r²SCAN": 2.8, "PBEsol": 2.47, "RPBE": 2.33, "LAK": 2.86}, {"member": "Ir: Ge on the Ir site", "r²SCAN": 4.07, "PBEsol": 4.04, "RPBE": 4.08, "LAK": 4.16}, {"member": "Mo: Ge on the Mo site", "r²SCAN": 6.6, "PBEsol": 6.01, "RPBE": 6.37, "LAK": 7.61}, {"member": "NiAl: Ge on the Al site", "r²SCAN": 0.681, "PBEsol": 0.669, "RPBE": 0.69, "LAK": 0.671}, {"member": "NiAl: Ge on the Ni site", "r²SCAN": 4.36, "PBEsol": 4.26, "RPBE": 4.31, "LAK": 4.51}, {"member": "NiSi: Ge on the Ni site", "note": "In r²SCAN it lies 0.2 eV above two separate defects, Ge on the Si site and Si on the Ni site, so it's probably only metastable against parting into those.", "r²SCAN": 19.5, "PBEsol": 19.1, "RPBE": 19.5, "LAK": 20.1}, {"member": "NiSi: Ge on the Si site", "r²SCAN": 0.307, "PBEsol": 0.31, "RPBE": 0.317, "LAK": 0.278}, {"member": "Rh: Ge on the Rh site", "r²SCAN": 3.34, "PBEsol": 3.39, "RPBE": 3.42, "LAK": 3.33}, {"member": "Ru: Ge on the Ru site", "r²SCAN": 7.7, "PBEsol": 7.74, "RPBE": 7.78, "LAK": 7.8}, {"member": "RuAl: Ge on the Al site", "r²SCAN": 0.403, "PBEsol": 0.363, "RPBE": 0.37, "LAK": 0.465}, {"member": "RuAl: Ge on the Ru site", "note": "In r²SCAN it lies 0.3 eV above two separate defects, Ge on the Al site and Al on the Ru site, so it's probably only metastable against parting into those.", "r²SCAN": 7.03, "PBEsol": 7.27, "RPBE": 7.35, "LAK": 6.79}, {"member": "Ta: Ge on the Ta site", "r²SCAN": 5.87, "PBEsol": 5.51, "RPBE": 5.88, "LAK": 6.58}, {"member": "TiSi2: Ge on the Si site", "r²SCAN": 0.288, "PBEsol": 0.281, "RPBE": 0.278, "LAK": 0.261}, {"member": "TiSi2: Ge on the Ti site", "r²SCAN": 32.6, "PBEsol": 33.4, "RPBE": 34.5, "LAK": 31.2}, {"member": "Al: Ge on the Al site", "r²SCAN": 0.939, "PBEsol": 0.746, "RPBE": 0.735, "LAK": 0.914}, {"member": "Co2Si: Ge on the Co site 4c (number 1)"}, {"member": "Co2Si: Ge on the Co site 4c (number 2)"}, {"member": "Co2Si: Ge on the Si site"}, {"member": "Co: Ge on the Co site"}, {"member": "Mo3Si: Ge on the Mo site", "r²SCAN": 16.5, "PBEsol": 16.9, "RPBE": 16.9, "LAK": 16.1}, {"member": "Mo3Si: Ge on the Si site", "r²SCAN": 0.172, "PBEsol": 0.167, "RPBE": 0.16, "LAK": 0.167}, {"member": "Nb: Ge on the Nb site", "r²SCAN": 5.11, "PBEsol": 4.91, "RPBE": 5.11, "LAK": 5.49}, {"member": "NbSi2: Ge on the Nb site", "r²SCAN": 65.2, "PBEsol": 63.7, "RPBE": 65.5, "LAK": 65.6}, {"member": "NbSi2: Ge on the Si site", "r²SCAN": 0.972, "PBEsol": 0.959, "RPBE": 0.928, "LAK": 0.906}, {"member": "Ni2Si: Ge on the Ni site 4c (number 1)", "r²SCAN": 20.5, "PBEsol": 20.6, "RPBE": 20.7, "LAK": 21.2}, {"member": "Ni2Si: Ge on the Ni site 4c (number 2)", "r²SCAN": 19.4, "PBEsol": 19.5, "RPBE": 19.7, "LAK": 20.1}, {"member": "Ni2Si: Ge on the Si site", "r²SCAN": 0.372, "PBEsol": 0.362, "RPBE": 0.351, "LAK": 0.397}, {"member": "NiSi2: Ge on the Ni site", "note": "By our own energies silicon separates from this compound before it reaches its exact composition. Even beside silicon, Ni would occupy more than 2% of the Si sites at 400 °C in r²SCAN and RPBE, though not in PBEsol, so the real crystal may never be dilute in its defects. In r²SCAN it's only metastable, since the same atoms are 0.70 eV lower as a pair: Ge on one of Si's sites, near Si on the Ni site.", "r²SCAN": 14.4, "PBEsol": 13.1, "RPBE": 12.3, "LAK": 15.0}, {"member": "NiSi2: Ge on the Si site", "note": "By our own energies silicon separates from this compound before it reaches its exact composition. Even beside silicon, Ni would occupy more than 2% of the Si sites at 400 °C in r²SCAN and RPBE, though not in PBEsol, so the real crystal may never be dilute in its defects. The small cell's value is 17% lower, so the large one's may not have converged.", "r²SCAN": 1.05, "PBEsol": 0.958, "RPBE": 0.868, "LAK": 0.916}, {"member": "RuSi (CsCl type): Ge on the Ru site", "r²SCAN": 4.97, "PBEsol": 4.44, "RPBE": 4.89, "LAK": 6.83}, {"member": "RuSi (CsCl type): Ge on the Si site", "r²SCAN": 0.197, "PBEsol": 0.179, "RPBE": 0.167, "LAK": 0.198}, {"member": "TaSi2: Ge on the Si site", "r²SCAN": 0.949, "PBEsol": 0.928, "RPBE": 0.869, "LAK": 0.882}, {"member": "TaSi2: Ge on the Ta site", "r²SCAN": 65.5, "PBEsol": 64.4, "RPBE": 64.1, "LAK": 64.0}, {"member": "TiSi2 (C49): Ge on the Si site 4c (number 1)", "r²SCAN": 0.576, "PBEsol": 0.516, "RPBE": 0.487, "LAK": 0.551}, {"member": "TiSi2 (C49): Ge on the Si site 4c (number 2)", "r²SCAN": 0.58, "PBEsol": 0.535, "RPBE": 0.51, "LAK": 0.581}, {"member": "TiSi2 (C49): Ge on the Ti site", "r²SCAN": 54.8, "PBEsol": 51.8, "RPBE": 53.0, "LAK": 54.8}, {"member": "W: Ge on the W site", "note": "Spin–orbit coupling, which these values lack, raises the small cell's by 50%.", "r²SCAN": 9.36, "PBEsol": 7.99, "RPBE": 8.73, "LAK": 12.1}, {"member": "ZrSi2: Ge on the Si site 4c (number 1)", "r²SCAN": 0.322, "PBEsol": 0.314, "RPBE": 0.304, "LAK": 0.287}, {"member": "ZrSi2: Ge on the Si site 4c (number 2)", "r²SCAN": 0.396, "PBEsol": 0.361, "RPBE": 0.394, "LAK": 0.397}, {"member": "ZrSi2: Ge on the Zr site", "r²SCAN": 20.4, "PBEsol": 20.9, "RPBE": 20.2, "LAK": 19.8}, {"member": "Au: Ge on the Au site", "r²SCAN": 5.53, "PBEsol": 5.5, "RPBE": 5.8, "LAK": 5.91}, {"member": "Ni: Ge on the Ni site"}, {"member": "Pd: Ge on the Pd site"}, {"member": "Pt: Ge on the Pt site"}, {"member": "V: Ge on the V site"}]}]}